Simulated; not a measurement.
{"formula": "K3NaNp2S6", "space_group": "C2/m", "property": "Mössbauer parameters", "of": {"nucleus": "237Np"}, "method": {"name": "r²SCAN+rVV10", "program": "dft", "known_error": "In our tests its isomer shifts missed 6 measured ones by 6 mm/s on average, of a range of 92."}, "notes": ["The parameters are for atoms at rest. They are calculated with harder PAW data than usual. Velocities are for the γ ray of 59.54 keV. The coupling is eQVzz, for the ground level's tabulated quadrupole moment Q of +3886 mb (Stone, IAEA, INDC(NDS)-0833, 2021).", "The isomer shift is against NpAl₂, from the density at the nucleus by a straight line that is fitted to the measured shifts of 6 sites. So few sites, of which only one is in a metal, make the known error itself unsure. The one of Np(VI) was missed by 16 mm/s when it was left out of the fit. We haven't compared this nucleus's calculated couplings with measured ones.", "Spin–orbit coupling is left out, which can move the gradients at and beside Np. In our tests it moved some heavy elements' by next to nothing, and Bi's in Bi₂Se₃ by over half.", "The gradients are those of the magnetic state, whose order, uneven filling of the orbitals or slight distortion can give a site a gradient or an asymmetry that the structure's symmetry forbids.", "The remaining notes are on the crystal's structure and ground state.", "A partly filled 5f shell has several states in r²SCAN, and a calculation can end in one that is up to 0.1 eV per atom above the lowest, with another gap and another ranking of the magnetic orders.", "The ground state's moments on neptunium are the spins alone, without the orbital moments that spin–orbit coupling brings. The real moments on neptunium, and their order, may be quite different, or they may vanish.", "r²SCAN puts the filled 5f levels of neptunium too high and the empty ones too low, so the real gap may be much wider than r²SCAN's.", "With spin–orbit coupling a gap in r²SCAN+rVV10 is usually too narrow, so it needn't be nearer the real one than the gap without.", "r²SCAN+rVV10 can choose the wrong magnetic order, or give one to a crystal that really has none."], "values": {"sites": {"Np": {"isomer_shift_mm_per_s": -4, "quadrupole_coupling_mm_per_s": null}}}, "structure": {"cell": {"a": 7.074, "b": 12.248, "c": 7.592, "beta": 107.99}, "sites": [["K", "2a", 0, 0, 0], ["K", "4g", 0, 0.3431, 0], ["Na", "2d", 0, 0.5, 0.5], ["Np", "4h", 0, 0.1675, 0.5], ["S", "4i", 0.2115, 0, 0.7021], ["S", "8j", 0.2481, 0.3209, 0.7065]], "relaxed_in": "r²SCAN+rVV10", "starting_structure": "a calculated one from the Alexandria database"}, "ground_state": {"method": "r²SCAN+rVV10", "program": "dft", "energy_above_hull_meV_per_atom": 0, "magnetic_order": "antiferromagnetic"}, "notes_on_the_results": {"notes": ["At Np the calculation gives a quadrupole coupling eQVzz of −10.25 mm/s, from Vzz = −5.24 at 55° to its shortest bond (to S) and η = 0.29, with Vzz in 10²¹ V/m².", "No quadrupole coupling is given as a value, since the f shell may be partly filled, and this calculation can't be relied on for which of its orbitals are filled.", "No hyperfine field is given, since at Np it usually comes mostly from the 5f electrons' orbital moment, which needs spin–orbit coupling."]}, "run_times": {"this_property": ["r²SCAN+rVV10 single point with electric field gradients (24 atoms, 64 k-points, spin-polarised, 800 eV cutoff): 3.0 min on 16 vCPUs (AMD EPYC)."]}}